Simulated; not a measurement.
{"formula": "Ca2Ni3PdGe4", "space_group": "P-4m2", "property": "optical response and colour of a metal", "method": {"name": "r²SCAN", "program": "dft", "known_error": "In our tests on 21 metals, its reflectance near 633 nm missed the measured one by 4 percentage points in the median, but by 19 to 28 in copper, TiN and AuAl₂, and in an earlier test by 38 in VN."}, "notes": ["The spectrum is that of independent particles, without local fields or spin–orbit coupling. The free electrons' damping isn't calculated, but taken as 0.1 eV. The transitions between bands are smeared by 0.1 eV, and their lifetimes, which would smooth peaks and dips, are left out.", "A reflectance is a flat surface's at normal incidence, and the colour is that of its mirror reflection in daylight. They and ε are means over polarisations. The film is free-standing and has that mean ε, and the sunlight is AM1.5G. The sphere is far smaller than the wavelength, and a value for a range is a mean over photon energy.", "The lowest plasmon is taken as the first energy at which ε₁ rises through zero with an ε₂ under 2, or under 5 if that zero is sharp. The strongest peak of energy loss can lie far higher. Over 8 eV ε₁ often grazes zero, so the plasmon can be many eV wide, and another zero could have counted. Its energy hasn't been tested against measurement."], "structure": {"cell": {"a": 4.12, "c": 9.823}, "sites": [["Ca", "2g", 0, 0.5, 0.2553], ["Ni", "1a", 0, 0, 0], ["Ni", "2g", 0, 0.5, 0.6232], ["Pd", "1b", 0.5, 0.5, 0], ["Ge", "1c", 0.5, 0.5, 0.5], ["Ge", "1d", 0, 0, 0.5], ["Ge", "2g", 0, 0.5, 0.8632]], "relaxed_in": "r²SCAN", "starting_structure": "a calculated one from the Alexandria database"}, "values": {"unscreened_plasma_energy_of_free_electrons_eV": 4.92, "least_unscreened_plasma_energy_over_polarisations_eV": 3.64, "polarisation_of_plasmon_and_onset": "across c", "lowest_plasmon_eV": 15.63, "interband_onset_eV": null, "reflectance_percent": {"450 nm": 46, "550 nm": 55, "633 nm": 63, "650 nm": 65}, "permittivity_at_633_nm": {"ε1": -8.2, "ε2": 11}, "interband_ε2": {"0.5 eV": 75, "0.75 eV": 55, "1 eV": 39, "1.25 eV": 26, "1.5 eV": 19, "2 eV": 10, "3 eV": 6.6, "5 eV": 7.6}, "plasmonic_quality_−ε1/ε2_at_633_nm": 0.77, "colour_CIELAB": {"L*": 80, "a*": 3, "b*": 10, "C*": 11}, "sunlight_absorbed_by_an_opaque_piece_percent": 35, "daylight_through_a_10_nm_film_percent": 40, "width_of_hyperbolic_range_eV": 0.0, "absorption_of_a_small_sphere_in_water_um2_per_um3": {"400 to 700 nm": 29, "700 to 1350 nm": 4.6}, "mean_interband_ε2_from_800_to_2500_nm": 42}, "ground_state": {"method": "r²SCAN", "program": "dft", "energy_above_hull_meV_per_atom": 29, "magnetic_order": "none"}, "notes_on_the_results": {"notes": ["The free electrons' plasma energy is 4.92 eV (5.4 across c and 3.6 along c). The plasmon is given for light polarised across c, where the crystal conducts best. That polarisation's ε₁ first rises through zero at 3.10 eV, but with an ε₂ of 7.2 that is too damped to count as a plasmon. The lowest zero that is sharp, or has little loss, is the plasmon at 15.63 eV.", "Up to 8 eV, the mean ε₂ of the transitions between bands has a local peak of 8.4 at 4.8 eV. For light polarised across c, the ε₂ of the transitions between bands is already over 1 at 0.3 eV, the lowest energy that is looked at, so no onset is given. A clear window, in which it stays under 1 just above the plasmon, is looked for only where the plasmon lies under 5 eV.", "At 633 nm, depending on the polarisation, it reflects 60% across c and 69% along c, a contrast of 9 points.", "The absorption of a small sphere of it in water has no strong, clear peak between 0.5 and 5 eV, but rises to 60 μm² per μm³ by 5 eV. The sphere's plasmon needs ε₁ near −3.5 and a small ε₂.", "From 6.07 eV to 6.99 eV, ε₁ is negative for one polarisation and positive for another, and that is the widest of several such stretches. But to count as hyperbolic it has to be larger in size than ε₂ in both, and no such range is 0.05 eV wide. Within that stretch it comes nearest at 6.52 eV, where ε is −0.94 + 5.7i across c and 0.64 + 5.3i along c."]}, "run_times": {"this_property": ["r²SCAN single point with independent-particle optics (10 atoms, 384 k-points, 192-point k-mesh for the optics, 158 bands, k·p interpolation between the k-points): 2.0 min on 4 vCPUs (AMD EPYC)."]}}